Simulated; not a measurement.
{"formula": "Ca2CoPtO6", "space_group": "P-1", "property": "phonon spectrum", "method": {"name": "harmonic phonons by finite displacements in r²SCAN+U", "program": "Our DFT code for the forces and phonopy 4.13 for the interpolation, with our own scripts for the force constants and sums", "known_error": "In our tests of r²SCAN, 11 of 136 crystals with a measured structure had an imaginary mode, and in 7 crystals whose lowest mode was at 20i to 73i cm⁻¹, VASP's lay within 9 cm⁻¹ of it."}, "notes": ["The force constants are from frozen waves at 8 distinct wavevectors, on a superlattice that is at least 10 Å across.", "Its magnetic state has less symmetry than its space group, as has any distortion that comes with it, which can split modes, and where it makes two kinds of one named point, the softer is listed.", "The electrons are smeared by 0.15 eV, which weakens any anomaly that comes from the Fermi surface.", "The zone's boundary is listed only where a wave doubles the cell.", "r²SCAN can invent an imaginary mode in a magnetic metal: in our test it gave a stable ferromagnet (hcp Co) a large one, in two programs.", "The k-points can move a metal's low modes far: in our tests a denser mesh raised one by half in one metal, and made a large imaginary one real in another.", "The dispersion's lines are in the reciprocal axes of the conventional cell, and run from Γ up to the wave that doubles the primitive cell. A point with * is interpolated, which is least sure for the lowest branches, and can make a real mode imaginary.", "A negative frequency is an imaginary one.", "Wavevectors q are in the reciprocal axes of the conventional cell.", "The values leave out spin–orbit coupling.", "The remaining notes are on the crystal's structure and ground state.", "A non-collinear magnetic order, of which none was calculated, may be lower.", "r²SCAN+U can choose the wrong magnetic order, or give one to a crystal that really has none."], "caution": "Some of these results are doubtful; see the notes after them.", "values": {"has_imaginary_modes": true, "most_imaginary_frequency_cm-1": -122, "most_imaginary_at": "q = (1/2, 0, 1/2)", "highest_frequency_cm-1": 703, "optical_frequencies_at_gamma_cm-1": [115, 128, 130, 188, 206, 213, 220, 221, 230, 234, 249, 273, 298, 319, 332, 339, 357, 367, 381, 418, 436, 551, 559, 578, 582, 627, 692], "frequencies_at_zone_boundary_cm-1": {"q = (1/2, 0, 1/2)": [-122, 66, 109, 124, 144, 153, 160, 163, 174, 181, 205, 227, 229, 270, 287, 306, 313, 335, 351, 363, 385, 419, 437, 450, 512, 559, 577, 580, 619, 683], "q = (0, 0, 1/2)": [31, 90, 111, 115, 137, 145, 148, 156, 209, 217, 225, 228, 237, 255, 264, 281, 287, 309, 335, 346, 381, 385, 424, 462, 536, 557, 567, 575, 651, 696], "q = (0, 1/2, 1/2)": [38, 80, 100, 112, 143, 162, 177, 182, 194, 212, 230, 234, 244, 262, 271, 294, 299, 340, 341, 350, 373, 407, 417, 434, 540, 554, 564, 582, 649, 694], "q = (1/2, 1/2, 0)": [41, 60, 93, 129, 131, 169, 187, 190, 201, 211, 231, 238, 261, 268, 275, 299, 305, 327, 340, 366, 374, 395, 416, 431, 551, 562, 564, 572, 647, 692], "q = (1/2, 0, 0)": [46, 90, 99, 104, 134, 144, 148, 170, 199, 201, 217, 223, 236, 268, 271, 286, 318, 324, 328, 342, 360, 413, 427, 450, 540, 553, 571, 584, 649, 696], "q = (1/2, 1/2, 1/2)": [81, 100, 125, 132, 138, 146, 150, 152, 170, 184, 237, 249, 260, 270, 282, 284, 315, 325, 346, 364, 378, 397, 441, 464, 541, 567, 577, 585, 612, 680], "q = (0, 1/2, 0)": [82, 105, 131, 140, 145, 148, 155, 157, 158, 184, 197, 246, 268, 271, 288, 292, 312, 330, 348, 358, 372, 402, 434, 456, 519, 571, 581, 585, 619, 681]}, "dispersion_cm-1": {"(ζ, 0, 0)": {"ζ = 0": [0, 0, 0, 115, 128, 130, 188, 206, 213, 220, 221, 230, 234, 249, 273, 298, 319, 332, 339, 357, 367, 381, 418, 436, 551, 559, 578, 582, 627, 692], "ζ = 1/4*": [36, 62, 93, 112, 125, 163, 168, 171, 185, 197, 214, 230, 236, 268, 281, 295, 315, 323, 336, 353, 364, 400, 419, 446, 545, 555, 572, 585, 639, 694], "ζ = 1/2": [46, 90, 99, 104, 134, 144, 148, 170, 199, 201, 217, 223, 236, 268, 271, 286, 318, 324, 328, 342, 360, 413, 427, 450, 540, 553, 571, 584, 649, 696]}, "(0, ζ, 0)": {"ζ = 0": [0, 0, 0, 115, 128, 130, 188, 206, 213, 220, 221, 230, 234, 249, 273, 298, 319, 332, 339, 357, 367, 381, 418, 436, 551, 559, 578, 582, 627, 692], "ζ = 1/4*": [59, 73, 101, 113, 143, 158, 169, 183, 190, 202, 211, 224, 242, 263, 288, 301, 311, 333, 344, 351, 374, 386, 423, 446, 538, 566, 576, 584, 617, 696], "ζ = 1/2": [82, 105, 131, 140, 145, 148, 155, 157, 158, 184, 197, 246, 268, 271, 288, 292, 312, 330, 348, 358, 372, 402, 434, 456, 519, 571, 581, 585, 619, 681]}, "(0, 0, ζ)": {"ζ = 0": [0, 0, 0, 115, 128, 130, 188, 206, 213, 220, 221, 230, 234, 249, 273, 298, 319, 332, 339, 357, 367, 381, 418, 436, 551, 559, 578, 582, 627, 692], "ζ = 1/24*": [-4, 9, 21, 115, 120, 139, 187, 204, 212, 218, 220, 231, 236, 249, 273, 298, 317, 334, 339, 356, 367, 381, 418, 437, 551, 559, 577, 582, 627, 692], "ζ = 1/4*": [33, 52, 98, 110, 124, 159, 167, 183, 194, 197, 211, 241, 245, 251, 275, 295, 298, 322, 342, 352, 373, 382, 423, 451, 543, 558, 569, 579, 639, 695], "ζ = 1/2": [31, 90, 111, 115, 137, 145, 148, 156, 209, 217, 225, 228, 237, 255, 264, 281, 287, 309, 335, 346, 381, 385, 424, 462, 536, 557, 567, 575, 651, 696]}}, "density_of_states": {"bin_width_cm-1": 40, "percent_of_modes": [1, 3, 8, 10, 9, 8, 9, 9, 9, 6, 6, 3, 0, 6, 7, 2, 1, 3], "percent_imaginary": 0.8}, "mean_frequency_cm-1": null, "zero_point_energy_meV_per_atom": null, "vibrational_entropy_J_per_K_mol_atoms": null, "isochoric_heat_capacity_J_per_K_mol_atoms": null}, "structure": {"cell": {"a": 5.363, "b": 5.409, "c": 5.439, "alpha": 119.42, "beta": 90.99, "gamma": 118.69}, "sites": [["Ca", "2i", 0.2664, 0.522, 0.7671], ["Co", "1a", 0, 0, 0], ["Pt", "1f", 0.5, 0, 0.5], ["O", "2i", 0.1541, 0.894, 0.6486], ["O", "2i", 0.3014, 0.0071, 0.1951], ["O", "2i", 0.3048, 0.5049, 0.1904]], "relaxed_in": "r²SCAN+U (U = 2.3 eV on Co)", "starting_structure": "a calculated one from the Alexandria database"}, "ground_state": {"method": "r²SCAN+U", "program": "our DFT code", "energy_above_hull_meV_per_atom": 98, "magnetic_order": "antiferromagnetic", "kind_of_order_is_decided_in_this_method": false}, "notes_on_the_results": {"notes": ["The imaginary modes weren't calculated again with more k-points, although too few can make one where the bands are steep.", "There are imaginary modes at 1 of the 8 wavevectors that were calculated. The lowest calculated mode is 122i cm⁻¹ at q = (1/2, 0, 1/2). It has 60% of its kinetic energy on O and 40% on Ca. O moves furthest. So the crystal, as calculated, would distort at 0 K, unless zero-point motion prevents it. Heat can make such a structure stable, which harmonic phonons can't show.", "The sums over the modes don't count as values, since they need every mode to be real. With every imaginary mode, which is 0.8% of all, taken as a real one of the same size, the sums over the zone give a mean frequency of 315 cm⁻¹, a zero-point energy of 58.7 meV per atom, and at 298 K an entropy of 21.6 and a heat capacity of 20.1 J/(K·mol of atoms). The lowest gap in the spectrum runs from 466 to 512 cm⁻¹.", "It's calculated as a metal, without LO–TO splitting, so if the real crystal has a gap, the top of each band of modes may be too low.", "The forces are those of its calculated antiferromagnetic order at 0 K.", "The remaining notes are on the crystal's structure and ground state.", "The magnetic order is undecided, since the lowest states are too close to rank with confidence.", "In its magnetic order, a distortion shifts atoms by up to 0.02 Å, which is averaged out in the structure that is given.", "The crystal comes out as a metal with its U, which suits insulators: a U favours moments, and an order of charges or orbitals that would open a gap can be missed."]}, "run_times": {"this_property": ["Our DFT code, r²SCAN+U single point, 280 runs (spin-polarised): from 57 s (20 atoms, 256 k-points) to 8.0 min (40 atoms, 128 k-points) on 16 vCPUs, summing to 13 h.", "phonopy, phonon spectrum and thermal properties from given force constants (10 atoms): 2 s on 4 vCPUs (AMD EPYC).", "phonopy, phonon density of states from given force constants (10 atoms): 2 s on 4 vCPUs (Intel Xeon).", "phonopy, phonon dispersion from given force constants (10 atoms): 1 s on 4 vCPUs (Intel Xeon).", "Together these used 214 vCPU-hours."]}}